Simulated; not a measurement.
{"formula": "CaZnCl4", "space_group": "I4_1/a", "property": "effective masses", "method": {"name": "r²SCAN without spin–orbit coupling or phonons, as the bare bands' conductivity masses, averaged over each edge's carriers at 300 K", "program": "The DFT code and BoltzTraP2 26.3.1", "known_error": "We have no test on bands as narrow as its holes', whose masses depend strongly on the functional, and whose real carriers often hop as small polarons, while in our tests the electrons' masses of 12 semiconductors were 8% off HSE06's."}, "notes": ["A carrier's mass is the harmonic mean over directions.", "The distance to the next band is the least at one k-point, among the states within 0.1 eV of the edge.", "Spin–orbit coupling splits a degenerate valence top, and can make the holes' density-of-states mass lighter.", "The remaining notes are on the crystal's structure and ground state.", "The gap of a halide in r²SCAN is typically 25 to 35% too narrow, by our tests."], "caution": "The crystal's structure or ground state is in some doubt; see the notes after the results.", "values": {"electron_mass_mₑ": 0.53, "electron_masses_by_direction_mₑ": {"in the ab plane": 0.47, "along c": 0.71}, "electron_density_of_states_mass_mₑ": 0.61, "effective_density_of_conduction_states_at_300_K_per_cm3": 1.2e+19, "conduction_bottom_at": "Γ", "distance_to_the_next_conduction_band_eV": 1.03, "hole_mass_mₑ": 4.0, "hole_masses_by_direction_mₑ": {"in the ab plane": 2.9, "along c": 19}, "hole_density_of_states_mass_mₑ": 7.6, "effective_density_of_valence_states_at_300_K_per_cm3": 5.3e+20, "valence_top_at": "Γ", "distance_to_the_next_valence_band_eV": 0.0}, "structure": {"origin_choice": 2, "cell": {"a": 6.347, "c": 13.93}, "sites": [["Ca", "4a", 0, 0.25, 0.125], ["Zn", "4b", 0, 0.25, 0.625], ["Cl", "16f", 0.1661, 0.0157, 0.2938]], "relaxed_in": "r²SCAN", "starting_structure": "a calculated one from the Alexandria database"}, "ground_state": {"method": "r²SCAN", "program": "dft", "energy_above_hull_meV_per_atom": 14, "magnetic_order": "none"}, "notes_on_the_results": {"notes": ["Two bands meet at the valence top, to within 5 meV.", "The remaining notes are on the crystal's structure and ground state.", "Learned potentials relaxed some other structures of this formula and put them higher, and DFT didn't calculate them, so one may still be lower."]}, "run_times": {"this_property": ["r²SCAN single point with band energies, 3 runs (12 atoms, 32 k-points): from 8 s (bands at 1 k-point) to 19 s (bands at 50 k-points) on 4 vCPUs (Intel Xeon), summing to 40 s.", "r²SCAN single point with band energies, 4 runs (12 atoms, 32 k-points): from 17 s (bands at 320 k-points) to 28 s (bands at 256 k-points) on 16 vCPUs (Intel Xeon), summing to 94 s.", "BoltzTraP2, band interpolation and Boltzmann transport (12 atoms, 7 bands, 537 irreducible k-points): 15 s on 4 vCPUs (AMD EPYC).", "Together these used 29 vCPU-minutes."]}}